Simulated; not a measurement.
{"formula": "LiInS2", "space_group": "Pna2_1", "property": "lattice thermal conductivity", "of": {"temperature_K": 600}, "method": {"name": "the phonons' Boltzmann equation with three-phonon, four-phonon and isotope scattering, and wave-like tunnelling between branches, on forces from r²SCAN", "program": "The DFT code, phono3py 4.13 and FourPhonon 1.3, with our own scripts for the force constants", "known_error": "In our tests near 300 K, some in PBEsol, crystals that were too anharmonic for this method or had imaginary modes came out at 0.3 to 4 times the measured value."}, "notes": ["An element's sites are numbered in the order in which the structure lists them.", "Wavevectors q are in the reciprocal axes of the conventional cell.", "The remaining notes are on the crystal's structure and ground state.", "The gap in r²SCAN is typically 20 to 30% too narrow, by our tests."], "caution": "Some of these results are doubtful; see the notes after them.", "values": {"conductivity_W_per_m_K": null}, "structure": {"cell": {"a": 6.934, "b": 8.095, "c": 6.527}, "sites": [["Li", "4a", 0.0852, 0.1242, 0], ["In", "4a", 0.0812, 0.6256, 0.0019], ["S", "4a", 0.081, 0.6279, 0.3818], ["S", "4a", 0.083, 0.1231, 0.3751]], "relaxed_in": "r²SCAN", "starting_structure": "a measured one from the Crystallography Open Database"}, "measured": ["The measured thermal conductivity of the lattice is 6 W/(m K), along a, at 300 K, on a single crystal (quoted by Fossier et al., arXiv:physics/0307082, 2003). In this crystal's measurements the axes have been renamed where needed, so that they should be the calculated cell's. The papers may name them otherwise.", "The measured thermal conductivity of the lattice is 6.2 W/(m K), along b, at 300 K, on a single crystal (quoted by Fossier et al., arXiv:physics/0307082, 2003). In this crystal's measurements the axes have been renamed where needed, so that they should be the calculated cell's. The papers may name them otherwise.", "The measured thermal conductivity of the lattice is 7.6 W/(m K), along c, at 300 K, on a single crystal (quoted by Fossier et al., arXiv:physics/0307082, 2003). In this crystal's measurements the axes have been renamed where needed, so that they should be the calculated cell's. The papers may name them otherwise.", "Defects scatter too, so a real sample's value tends to lie below a perfect crystal's."], "ground_state": {"method": "r²SCAN", "program": "dft", "energy_above_hull_meV_per_atom": 0, "magnetic_order": "none"}, "notes_on_the_results": {"notes": ["The conductivity isn't settled, since in displacements as large as thermal motion's at 600 K the cubic forces are 30.8% of the harmonic ones, and we trust force constants of the lattice at rest only up to 30%. Its phonons' widths are on average 3.5% of their frequencies. The fitted force constants give no imaginary phonon.", "The solution itself came to 2.81 W/(m K), as a mean over directions. That and the figures below may be far off, and count as no values. In our tests, crystals that were too anharmonic mostly came out at 0.4 to 0.9 times their measured conductivities, but CuI at 4 times. The force constants were fitted to the forces in 86 randomly displaced supercells, with Born charges found by perturbation theory with r²SCAN.", "By direction, the solution came to 2.67 W/(m K) along a, 2.61 along b and 3.16 along c.", "The heat capacity is 1.75 MJ/(m³ K). In displacements as large as classical thermal motion's, the cubic forces are 31% of the harmonic ones. The strongest bonds set that figure, which says little of a loosely held atom. Over all the modes, most of which carry little heat, the phonons' widths are on average 3.5% of their frequencies, and would be 1.6% without four-phonon scattering. Four-phonon collisions make 19% of the scattering of those that carry the heat.", "Half of the heat is carried by phonons below 36 cm⁻¹, and nine tenths below 91, in a spectrum that reaches 409 and whose widest gap runs from 193 to 249. Half is carried by free paths of over 44 nm, in modes that hold 0.83% of the heat capacity. Half is carried by phonons that are faster than 2.0 km/s, and half by those that live longer than 18 ps. These medians follow whichever modes still carry the heat, so more scattering can raise them.", "By frequency, in steps of 20 cm⁻¹ from zero, the shares of the heat are 20, 38, 22, 7, 7 and 2%, with 5% above 120. By branch, counted from the lowest at each wavevector, the first 6 carry 31, 30, 16, 2, 3 and 1%, and the other 42 together 17%.", "These are the 8 modes with the largest shares of the heat on this mesh of 441 wavevectors, each with its number of equivalent wavevectors, its frequency, speed and lifetime, and their joint share: branch 2 at q = (0, 0, 1/9), ×2, 12 cm⁻¹, 2.1 km/s, 180 ps, 2.5%; branch 1 at q = (1/7, 1/7, 1/9), ×8, 23 cm⁻¹, 2.1 km/s, 49 ps, 2.5%; branch 2 at q = (1/7, 1/7, 1/9), ×8, 24 cm⁻¹, 2.4 km/s, 39 ps, 2.4%; branch 3 at q = (0, 0, 1/9), ×2, 28 cm⁻¹, 4.6 km/s, 31 ps, 2.1%; branch 1 at q = (0, 1/7, 0), ×2, 13 cm⁻¹, 2.2 km/s, 120 ps, 2.0%; branch 3 at q = (0, 1/7, 0), ×2, 24 cm⁻¹, 3.9 km/s, 39 ps, 2.0%; branch 1 at q = (1/7, 0, 1/9), ×4, 20 cm⁻¹, 2.1 km/s, 67 ps, 2.0%; branch 2 at q = (1/7, 0, 1/9), ×4, 22 cm⁻¹, 2.7 km/s, 40 ps, 1.8%. The modes nearest Γ also stand for the longer waves that the mesh misses, so their shares, and those of the lowest frequencies, depend on the mesh. The four-phonon rates are sampled at random, so the lifetime and share of a mode that is scattered mostly that way can be far off.", "It would be 25% higher without four-phonon scattering, the same with one isotope of each element, and the same by relaxation times, which treat every collision as resisting the flow. Tunnelling between modes gives 5% of it, or 0.15 W/(m K), which is left out of the shares of the heat above. Our own correction for the longest sound waves, which phono3py's mesh samples poorly, gives 13% of the conductivity. In grains of 100 nm, whose walls scatter every phonon, it is 1.86 W/(m K), or 66% as much. That includes 0.15 W/(m K) of tunnelling, which was calculated again with the walls' scattering added to the modes' widths. Of the heat in those grains, tunnelling aside, half is carried below 44 cm⁻¹ and nine tenths below 101, and the lowest three branches carry 66%. With tunnelling, the conductivity within such a grain is 1.78 W/(m K) along a, 1.72 along b and 2.07 along c. Tunnelling isn't calculated again for the mean values without four-phonon scattering and with one isotope of each element, but is held at 0.15 W/(m K).", "By the fitted force constants, the lowest optical mode at Γ is 56 cm⁻¹, moving the atoms mostly along a, with 77% of its kinetic energy on In and 22% on S (17% on S2); and the lowest mode of the waves that double the cell, at q = (0, 1/2, 0), is 42 cm⁻¹, with 71% of its kinetic energy on In and 27% on S (15% on S2 and 12% on S1). A mode can be low because its atoms are heavy, so these shares needn't show which atom is held most loosely.", "A separate calculation of its harmonic spectrum, by frozen waves, found no imaginary mode at its own wavevectors."]}, "run_times": {"this_property": ["Drawing of randomly displaced supercells: 2 s on 4 vCPUs (AMD EPYC).", "r²SCAN single point, 90 runs: from 5 s (48 atoms, 6 k-points) to 33 s (80 atoms, 12 k-points) on 16 vCPUs, summing to 17 min.", "r²SCAN DFPT permittivity and Born charges with their ground state (16 atoms, 48 k-points, further k-points of its own for the field's response): 1.8 min on 4 vCPUs (Intel Xeon 6975P-C).", "phono3py and FourPhonon, phonon Boltzmann transport with three-phonon scattering and randomly sampled four-phonon processes, after a fit of force constants to given forces (16 atoms, 441 three-phonon q-points): 3.4 min on 16 vCPUs (Intel Xeon).", "Together these used 5.6 vCPU-hours."]}}